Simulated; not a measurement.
{"formula": "CuBr", "space_group": "P6_3/mmc", "property": "elastic stiffness", "method": {"name": "r²SCAN, from the stresses under small strains with the atoms relaxed, at 0 K", "program": "dft", "known_error": "In our tests of r²SCAN on semiconductors and insulators without moments, the bulk modulus was typically 6% from the measured one (167 crystals), and the shear modulus 4%, mostly too high (57)."}, "notes": ["The remaining notes are on the crystal's structure and ground state.", "Another structure of this formula, one from Alexandria in space group I4/m, lies 85 meV per atom below the crystal.", "r²SCAN binds monovalent Cu in halides too weakly against divalent Cu and the metal, by 0.3 to 0.5 eV for each Cu atom in our tests against measurement. So it makes the real CuCl, CuBr and CuI unstable, and halides with less Cu too stable.", "r²SCAN puts Cu's and Ag's filled d levels too high, so such a compound's gap is typically 1 to 2 eV too narrow, and can close."], "caution": "Some of these results are doubtful; see the notes after them.", "structure": {"cell": {"a": 4.109, "c": 6.091}, "sites": [["Cu", "2b", 0, 0, 0.25], ["Br", "2c", "1/3", "2/3", 0.25]], "relaxed_in": "r²SCAN", "starting_structure": "a calculated one from the Materials Project"}, "values": {"bulk_modulus_GPa": null, "shear_modulus_GPa": null, "young_modulus_GPa": null, "poisson_ratio": null, "elastically_stable": null, "elastic_constants_GPa": null, "density_g_per_cm3": 5.35}, "measured": ["Measured on CuBr (F-43m): density 5.05 g/cm³.", "Measured on CuBr (γ, F-43m): density 5.132 g/cm³ (289 K, pycnometry).", "Measured on CuBr (γ, F-43m): density 5.137 g/cm³ (289 K, pycnometry)."], "ground_state": {"method": "r²SCAN", "program": "dft", "energy_above_hull_meV_per_atom": 91, "magnetic_order": "none"}, "notes_on_the_results": {"notes": ["A strain of about 1% moves atoms by up to 0.23 Å, too far for the stresses to be taken as linear in it, so there are no reliable elastic constants. The crystal is very soft along that motion, or unstable. Atoms of the site Cu move furthest, one of them roughly along c, under the strain ε₁ = −0.2%, ε₂ = −0.8%, ε₄ = −0.7%, ε₅ = +1.3%, ε₆ = −0.9% (x along a and y in the plane of a and b).", "A linear fit to the stresses all the same gives, in GPa, C₁₁ = 101, C₁₂ = 69.6, C₁₃ = 16.0, C₃₃ = 22.6, C₄₄ = 6.8 (atoms relaxed under strains of about 1%, x along a and y in the plane of a and b). Hill's mean of those gives a bulk modulus of 34.8 GPa and a shear modulus of 12.0 GPa. These numbers may be far off, and don't count as results.", "The remaining notes are on the crystal's structure and ground state.", "Another structure of this formula, a measured one (COD 9013929) in space group F-43m, lies 43 meV per atom below the crystal."]}, "run_times": {"this_property": ["r²SCAN relaxation in a fixed cell for the elastic constants, 2 runs (4 atoms, 700 k-points, 1 step): 8 to 10 s each on 4 vCPUs (Intel Xeon).", "r²SCAN relaxation in a fixed cell for the elastic constants, 2 runs (4 atoms, 700 k-points): 21 s (7 steps) and 24 s (8 steps) on 16 vCPUs (Intel Xeon).", "Together these used 13 vCPU-minutes."]}}